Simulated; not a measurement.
{"formula": "YRh4B4", "space_group": "P4_2/n", "property": "relaxed structure and formation energy", "method": {"name": "r²SCAN", "program": "dft", "known_error": "On alloys and other crystals with few anions or none in our tests, it missed measured formation enthalpies by 0.05 eV per atom and volumes by 1.5% on average. Its competing phases and elements may have used any of our builds. Put on one zero, their energies agreed within 0.13 meV per atom in nine of ten, but about one magnetic run in fifty ended in another state."}, "notes": ["A learned potential took the relaxation's first steps, and DFT finished it. No distortion of lower symmetry was looked for, except any that an order of spins or orbitals brings, so the crystal may be unstable against one.", "The hull is built from a list of measured and predicted phases of these elements, in the same method. Most of those were relaxed by a learned potential and then loosely by DFT, which in a few left the potential's cell as it was.", "In our tests the cohesive energies of 22 transition metals missed by 0.4 eV per atom on average, and a compound carries its elements' errors in proportion.", "The states at the Fermi level are averaged over about 0.1 eV.", "The formation energy is relative to hcp Y (ferromagnetic in r²SCAN, unlike the real metal; the moments lower that metal by about 40 meV per Y atom), fcc Rh and α-rhombohedral B."], "values": {"formation_energy_eV_per_atom": -0.651, "energy_above_hull_meV_per_atom": 6, "cohesive_energy_eV_per_atom": 6.28, "band_gap_eV": 0.0, "states_at_fermi_level_per_eV_per_atom": 0.24, "unenhanced_sommerfeld_coefficient_mJ_per_K2_per_mol_of_atoms": 0.58, "density_g_per_cm3": 8.11, "volume_Å3_per_atom": 12.37, "magnetic_order": "none", "dimensions_of_bonding": 3, "is_polar": false, "nearest_neighbours_Å": {"B–B": 1.83, "Rh–B": 2.08, "Y–B": 2.92}, "neighbours": {"Y": "12 B (4 at 2.92, 4 at 3.01 and 4 at 3.47 Å) and 8 Rh (4 at 3.11 and 4 at 3.15 Å)", "Rh": "4 B at 2.08 to 2.15 Å, 6 Rh (1 at 2.73, 4 at 2.85 and 1 at 2.86 Å) and 2 Y at 3.11 and 3.15 Å [1 more B at 2.77 Å]", "B": "1 B at 1.83 Å, 4 Rh at 2.08 to 2.15 Å and 3 Y (1 at 2.92, 1 at 3.01 and 1 at 3.47 Å)"}, "lowest_mixture_of_other_formulas": [{"formula": "Y2Rh9B6", "space_group": "P6/mmm", "share_of_atoms": 0.63, "formation_energy_eV_per_atom": -0.702, "structure_is_from": "the Materials Project"}, {"formula": "YRhB4", "space_group": "I4/mmm", "share_of_atoms": 0.222, "formation_energy_eV_per_atom": -0.675, "structure_is_by_analogy": true}, {"formula": "RhB", "space_group": "P6_3/mmc", "share_of_atoms": 0.148, "formation_energy_eV_per_atom": -0.435, "structure_is_from": "the Materials Project"}], "energy_above_that_mixture_meV_per_atom": 6}, "measured": ["Measured on YRh4B4 (CeCo4B4 type, P42/nmc): Sommerfeld coefficient 2.44 mJ/(K²·mol of atoms) (heat capacity).", "Measured on YRh4B4 (CeCo4B4 type, P42/nmc): Sommerfeld coefficient 3.11 mJ/(K²·mol of atoms) (heat capacity).", "Measured on YRh4B4 (CeCo4B4 type, P42/nmc): band gap 0 eV (a metal, no gap).", "Measured on YB4Rh4 (P42/nmc): volume 11.59 Å³/atom (diffraction)."], "structure": {"origin_choice": 2, "cell": {"a": 7.457, "c": 4.003}, "sites": [["Y", "2a", 0.25, 0.25, 0.25], ["Rh", "8g", 0.0938, 0.6386, 0.1387], ["B", "8g", 0.0381, 0.9116, 0.1408]], "relaxed_in": "r²SCAN", "before_relaxation": {"source": "a calculated one from the Alexandria database", "space_group": "P4_2/n", "origin_choice": 2, "cell": {"a": 7.498, "c": 4.034}, "sites": [["Y", "2a", 0.25, 0.25, 0.25], ["Rh", "8g", 0.0939, 0.6384, 0.1384], ["B", "8g", 0.0393, 0.9127, 0.1396]]}}, "notes_on_the_results": {"notes": ["Another structure of this formula, one built by analogy in space group I4_1/acd, lies 19 meV per atom above the crystal.", "The relaxed crystal is itself among the listed phases, one built by analogy with a form of YIr₄B₄.", "No lower state came from starting with parallel spins.", "Its electrons could fill whole bands, but these overlap the next by at least 1.20 eV."]}, "run_times": {"relaxation_and_ground_state": ["The learned potential PET-MAD, first guess at the structure, which DFT may not use (18 atoms): 12 s on 4 vCPUs (AMD EPYC).", "r²SCAN single point, 2 runs (18 atoms): 5 s (160 k-points, light settings) and 24 s (54 k-points, spin-polarised) on 4 vCPUs.", "r²SCAN single point, 3 runs (18 atoms): from 14 s to 17 s (both of those: 160 k-points, spin-polarised, light settings) on 16 vCPUs (Intel Xeon), summing to 48 s.", "r²SCAN relaxation (18 atoms, 180 k-points, 6 steps): 18 s on 16 vCPUs (Intel Xeon).", "r²SCAN single point with band energies (18 atoms, 192 k-points, bands at 163 k-points): 16 s on 16 vCPUs (Intel Xeon).", "Together these used 25 vCPU-minutes."]}}